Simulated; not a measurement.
{"fragment": "H", "formula": "H", "covered_by": "CO*, 4 in the cell, or 3.0 a nm²", "face": "Mo₃Si(110)", "about": "Part of a network of reactions for the thermal atomic layer deposition of Mo3Si on itself. The slab was cut from the crystal at rev-vdW-DF2's lattice (a = 4.891 Å), and is 6.7 Å thick, with its lowest 44% of atoms held and Si outermost. In rev-vdW-DF2 it had the lowest surface energy of 15 endings of 5 low-index faces that aren't polar, each in its smallest cell, at chemical potentials midway between those of the film's equilibria with its two neighbouring solids. In rev-vdW-DF2's tests of this slab with Cl, CO and an adatom, a finer k-mesh than the energies' moved an energy of adsorption by up to 0.008 eV (0.5%), a wider cell (where the site was the same) by 0.005 eV (0.3%), and more held layers by 0.05 eV (3.1%), where the percentages are of those energies' mean size.", "method": "Plane-wave PAW DFT in our DFT code. rev-vdW-DF2 made the structures and vibrations, from starts that learned potentials proposed, and r²SCAN+rVV10, optB88-vdW and RPBE are single points on those structures. optB88-vdW is close kin to rev-vdW-DF2, so their agreement shows little. RPBE has no dispersion, so it binds large fragments too weakly, to the slab and to each other. A star marks what is adsorbed. Energies are electronic, with no zero-point energy unless they say so. PET-MAD ran with D3 dispersion. The slab is Mo48Si24, with its lowest 32 atoms held, in a cell of 1.35 nm² by 22.5 Å, with a dipole correction. Its k-mesh is 2×2 shifted for structures and 3×3 shifted for energies, which are extrapolated from a Gaussian smearing of 0.2 eV. Each energy had a search for lower electronic states. rev-vdW-DF2's also tested for a magnet, and the other methods have spin only where it found one. In a bond or a structure the slab's atoms are marked (s) and the layer's (l), and z is from the slab's highest atom under the layer alone. Atoms count as bonded within 1.22 times the sum of their covalent radii plus 0.1 Å, and hollows of different stacking aren't told apart. Wavenumbers are with the slab held still, so by the reduced mass the stretch of a bond to one of its atoms is too low, by up to about half where that atom is much the lighter. The layer is held still too, so the stretch of a heavy atom's bond to one of its light atoms can be several times too low. The layer's copies are spectators, and whatever the equation names is added to them. Every structure has that same count, which stay whole on the slab but are arranged anew, and its energy is taken against the layer alone, as its own search arranged it, which needn't be the lowest way. What is added can squeeze the spectators into the rest of a small cell, which can cost more than on a wide face at this coverage. Only a metal atom that is added, bare or in a complex, may bond to spectators, and not if one of its ligands is their like. Any other bond to one counts as another species, and so as another step. Whether such a layer would form, or last at a process's temperature, isn't tested here.", "the_layer_alone_in_rev-vdW-DF2": {"copies_by_their_bonds": {"C to 1 Mo": 4}}, "known_errors": ["Against 9 binding energies of H, O and small molecules on Ru, Rh and Ir, derived from measurements, the mean absolute error was 0.33 eV (29% of the mean size) in rev-vdW-DF2, 0.49 (43%) in r²SCAN+rVV10, 0.33 (29%) in optB88-vdW and 0.29 (25%) in RPBE. In rev-vdW-DF2, all of them were too strong. RPBE's error is mostly that of NH₃ and two alkanes, which it binds too weakly or not at all. In rev-vdW-DF2, 7 differences between them of over 0.2 eV (0.61 on average) were 25% off, and 100% had the right sign. So rev-vdW-DF2 missed our pass mark (0.2 eV and 25%, with differences under 50% off and 85% right in sign). Trends between faces are barely tested. No measured case had a halogen, a precursor or a large ligand, or was on Mo or a compound.", "That check is of clean faces. Among spectators only two values were checked, water's binding among O on Ru and CO's barrier to burning among O on Rh (with 0.44 of a layer, against the measured 0.5), and the mean absolute error was 0.18 eV (20% of the mean size) in rev-vdW-DF2, 0.33 (37%) in r²SCAN+rVV10, 0.18 (21%) in optB88-vdW and 0.27 (30%) in RPBE. These are too few for a pass.", "A lower arrangement may exist. A fragment that is no step's reactant has seldom had such a start.", "Of 161 random states and tops on covered faces, a search twice as long from another seed found one lower by over 0.1 eV for 29 (18%), by 1.12 eV at most, and only a higher one for 25. It found one for 1 of the 2 that had none.", "In 14 random cases with no spin in the narrower cells, VASP's r²SCAN+rVV10 gave the saddles' heights over their two ends within 0.008 eV of this program's on average (1.0% of their mean size), and 0.04 eV at worst."], "search": "The learned potential PET-MAD relaxed 64 starts, and then 32 changes to the lowest. Some were set aside, as it bonded to a spectator (2 starts). Another learned potential relaxed the lowest again. DFT relaxed 5 of the proposed structures.", "reaction": "0.5 H2(g) → H*", "its_energy_eV": {"covered": {"rev-vdW-DF2": -0.11, "r²SCAN+rVV10": -0.16, "optB88-vdW": -0.05, "RPBE": 0.05, "range": "0.21 eV, of values near zero (0.11 eV without RPBE)", "signs": "differ, but only by RPBE's"}, "clean": {"rev-vdW-DF2": -0.09, "r²SCAN+rVV10": -0.14, "optB88-vdW": -0.02, "RPBE": 0.07}}, "rise_from_the_clean_face_eV": {"rev-vdW-DF2": -0.02, "r²SCAN+rVV10": -0.02, "optB88-vdW": -0.02, "RPBE": -0.02, "range": "0.00 eV, of values near zero (0.00 eV without RPBE)", "signs": "too near zero to tell"}, "in_rev-vdW-DF2": {"bonded": "H to 3 Mo", "bonded_on_the_clean_face": "H to 3 Mo", "bonds_to_the_slab_Å": {"H1–Mo(s)": [1.92, 1.93, 1.95]}, "bader_charge_e": -0.38, "work_function_eV": {"the_layer_alone": 5.27, "with_it": 5.27}, "wavenumbers_cm-1": "903 918 1227", "to_the_nearest_spectators_Å": ["H1–C(l) 4.26", "H1–C(l) 4.40", "H1–C(l) 5.48"], "structure_Å": "H1 0.00 0.00 -0.18; Mo(s) 0.68 -1.21 -1.53; Mo(s) -1.35 0.23 -1.54; Mo(s) 1.12 1.56 -0.54; C(l) -3.73 -1.08 1.58; C(l) 0.25 -4.01 1.61; C(l) -3.00 -4.24 1.56"}, "run_times": ["a search for a fragment's layers with the learned potential PET-MAD (112 atoms): 2,717 s on 16 vCPUs (AMD EPYC).", "anneals by molecular dynamics, and relaxations with a learned potential, and not DFT (80 atoms): 145 s on one shared H100.", "relaxations with a learned potential, and not DFT, 2 runs (80 to 81 atoms): 2 s each on one shared H100.", "rev-vdW-DF2 relaxation of a slab in our DFT code, 9 runs (80 to 81 atoms): 59 to 257 s each on 16 vCPUs (AMD EPYC, Intel Xeon).", "rev-vdW-DF2 single point on a slab in our DFT code, with a search for lower electronic states, 4 runs (80 to 81 atoms): 21 to 870 s each on 16 vCPUs (AMD EPYC, Intel Xeon).", "a search for a fragment's poses with the learned potential PET-MAD (73 atoms): 51 s on 16 vCPUs (AMD EPYC).", "a search for a fragment's poses among spectators with the learned potential PET-MAD (81 atoms): 166 s on 16 vCPUs (Intel Xeon).", "r²SCAN+rVV10 single point on a slab in our DFT code, with a search for lower electronic states, 2 runs (80 to 81 atoms): 140 to 187 s each on 16 vCPUs (AMD EPYC).", "optB88-vdW single point on a slab in our DFT code, with a search for lower electronic states, 2 runs (80 to 81 atoms): 48 to 62 s each on 16 vCPUs (AMD EPYC).", "RPBE single point on a slab in our DFT code, with a search for lower electronic states, 2 runs (80 to 81 atoms): 64 to 93 s each on 16 vCPUs (AMD EPYC, Intel Xeon).", "rev-vdW-DF2 force constants of an adsorbate by finite differences in our DFT code (81 atoms): 83 s on 16 vCPUs (AMD EPYC)."]}